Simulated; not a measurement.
{"formula": "NaF", "space_group": "Fm-3m", "property": "the optical frequencies, with the atoms that move in each", "method": {"name": "lattice dynamics at Γ, starting from the crystal as relaxed in r²SCAN", "program": "our DFT code", "run_in": "r²SCAN", "as_run": ["Our DFT code calculated the vibrations at Γ by perturbation theory in r²SCAN, for the relaxed crystal."], "in_general": "The harmonic frequencies at the zone centre of the primitive cell are calculated in the ground state's own method and magnetic order, for a metal or an insulator. They leave out the longitudinal shift, anharmonicity and the rest of the zone, so they can't show that a crystal is stable. Against 15 or more crystals' measurements, r²SCAN's and HSE06's highest frequency was typically 2 or 3% off, more if soft. Our DFT code gives the force constants, or VASP the forces on displaced atoms, from which our own scripts take them. The scripts impose the crystal's symmetry and the acoustic sum rule, and find the modes."}, "notes": ["Our DFT code calculated the vibrations at Γ by perturbation theory in r²SCAN, for the relaxed crystal."], "structure": {"cell": {"a": 4.594}, "sites": [["Na", "4a", 0, 0, 0], ["F", "4b", 0.5, 0.5, 0.5]], "relaxed_in": "r²SCAN", "starting_structure": "a measured one from the Crystallography Open Database"}, "values": {"lowest_optical_vibration_at_Γ_in_cm⁻¹": 262, "highest_vibration_at_Γ_without_the_longitudinal_shift_in_cm⁻¹": 262}, "notes_on_the_results": {"notes": ["Optical vibrations at Γ in cm⁻¹: 262 (×3). Its kinetic energy is 55% F and 45% Na. In a polar crystal these are the transverse frequencies.", "Each element's frequency in cm⁻¹, if one of its atoms moved in every primitive cell, all in step, with the other atoms held, as a root mean square over sites and directions: Na 176 and F 194. That leaves out the forces between an atom and its own copies, the nearest 3.2 Å away, so an atom that moved alone could be far faster. The root mean square of all the frequencies at Γ, with the three acoustic ones as zero, is 185 cm⁻¹."]}, "run_times": {"this_calculation": ["Our DFT code, r²SCAN DFPT Γ-point phonons with their ground state (2 atoms, 7×7×7 k-mesh): 2 s on 4 vCPUs (Intel Xeon)."]}}